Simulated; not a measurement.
{"formula": "BiCdNpO6", "space_group": "P-31c", "property": "refractive index and optical absorption", "method": {"name": "r²SCAN with spin–orbit coupling, by independent particles, with the shift that would give HSE06's gap without the coupling, and without excitons, local fields or phonons", "program": "dft", "known_error": "In our tests it missed 15 measured gaps of compounds of Tl, Pb or Bi by 0.4 eV on average, mostly too low, and eight refractive indices were 4% too high."}, "notes": ["Each transition is smeared by 0.1 eV, which limits how well an onset is placed.", "The remaining notes are on the crystal's structure and ground state.", "Where empty 5f levels set the gap, that in r²SCAN can be far narrower than a hybrid functional's, and we haven't tested it against measurement.", "With spin–orbit coupling a gap in r²SCAN is usually too narrow, so it needn't be nearer the real one than the gap without."], "caution": "Some of these results are doubtful; see the notes after them.", "structure": {"cell": {"a": 5.622, "c": 9.783}, "sites": [["Bi", "2b", 0, 0, 0], ["Cd", "2c", "1/3", "2/3", 0.25], ["Np", "2d", "2/3", "1/3", 0.25], ["O", "12i", 0.038, 0.3659, 0.6341]], "relaxed_in": "r²SCAN", "starting_structure": "a calculated one from the Alexandria database"}, "values": {"refractive_index_at_long_wavelengths": 2.46, "electronic_permittivity": 6.07, "refractive_index_at_589_nm": 2.6, "refractive_index_at_589_nm_by_polarisation": {"across c": 2.62, "along c": 2.56}, "birefringence_at_long_wavelengths": 0.043, "birefringence_at_589_nm": 0.061, "abbe_number": null, "onset_of_direct_absorption_at_1_per_μm_eV": 1.86, "onset_above_band_gap_eV": 0.01, "onset_of_direct_absorption_at_10_per_μm_eV": 2.94, "direct_absorption_at_589_nm_per_μm": 6.1, "efficiency_of_an_ideal_solar_cell_0.5_μm_thick_by_direct_absorption_percent": 25.4}, "ground_state": {"method": "r²SCAN", "program": "dft", "energy_above_hull_meV_per_atom": 103, "magnetic_order": "none"}, "notes_on_the_results": {"notes": ["Every transition is moved up by 1.48 eV, which without the coupling would make the least direct gap 2.04 eV, as in HSE06. The coupling narrows r²SCAN's least direct gap by 0.18 eV, to 0.38 eV, which the shift makes 1.86 eV. It narrows r²SCAN's band gap by 0.17 eV, and the same change turns the 2.01 eV in HSE06 into 1.84 eV.", "Up to 9 eV, the mean ε₂, smoothed by 0.1 eV, has 5 peaks, of which the lowest in energy and the most prominent are 1.5 at 2.1 eV, 5.8 at 4.3 eV, 4.9 at 5.9 eV and 6.5 at 7.2 eV.", "Light of 589 nm lies above the direct gap, so the index there is the real part of a complex one, which we haven't tested and which can change fast with the wavelength. The mean index doesn't rise from 656 nm to 486, where it is 2.84 and 2.71, so it has no Abbe number.", "Sunlight (AM1.5G) offers 18.4 mA/cm² above the band gap of 1.84 eV, of which a film 500 nm thick on a mirror, with no reflection at its front, absorbs 17.8. With only the radiative loss of a perfect absorber with that gap, a film's efficiency would be 25.4%. That is as uncertain as the absorption near the edge.", "Without the coupling, by the same functional and shift, absorption would reach 1 per μm at 2.79 eV, which is 0.78 eV above its band gap of 2.01 eV; at 589 nm the absorption would be 0.35 per μm and the index 2.59; a film's efficiency would be 8.8%.", "With an empty 5f shell, the real absorption can begin far under HSE06's gap. UO₃'s begins about 1 eV under it (Wei et al., Chem. Sci. 16, 6744, 2025), and uranyl salts absorb from 2.5 eV (Skrodzki et al., Sci. Rep. 8, 11629, 2018), though our HSE06 gives UO₂F₂ a gap of 5.0 eV. The shift exceeds the unshifted direct gap with the coupling, so the strength of the absorption near the edge is uncertain. r²SCAN misplaces the f levels of Np, so the transitions from or to them are unreliable.", "HSE06's own gap with the coupling is 1.72 eV, where this spectrum takes 1.84."]}, "run_times": {"this_property": ["r²SCAN single point (18 atoms, 48 k-points): 7 s on 4 vCPUs (Intel Xeon).", "HSE06 single point with band energies (18 atoms, 75 k-points, bands at 4 k-points): 72 s on 16 vCPUs (AMD EPYC).", "r²SCAN+SOC single point with band energies (18 atoms, 75 k-points, with a search for the band edges over many further k-points): 4.0 min on 16 vCPUs (Intel Xeon).", "r²SCAN+SOC ground state and band symmetries (18 atoms, 144 k-points): 46 s on 16 vCPUs (AMD EPYC).", "r²SCAN+SOC single point with independent-particle optics (18 atoms, 144 k-points, 3,888-point k-mesh for the optics, 162 empty bands): 55 min on 32 vCPUs (Intel Xeon).", "r²SCAN single point with independent-particle optics (18 atoms, 144 k-points, 3,888-point k-mesh for the optics, 81 empty bands): 7.2 min on 16 vCPUs (Intel Xeon).", "r²SCAN single point with independent-particle optics (18 atoms, 150 k-points, 81 empty bands, k·p interpolation between the k-points): 26 min on 4 vCPUs (Intel Xeon).", "Together these used 34 vCPU-hours."]}}